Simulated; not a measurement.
{"formula": "Ca3SiN", "space_group": "Pm-3m", "property": "orbital make-up of the electronic states", "method": {"name": "r²SCAN, with Löwdin's projections of the states", "program": "our DFT code", "known_error": "In our tests on 61 crystals, our DFT code and VASP agreed within 0.05 eV on a centre and 1 point on a share nine times in ten, but another choice of orbitals often changes a share by 10 to 60% of itself, and typically moves a centre by 0.1 eV, or by 0.3 for an early metal's d and 0.7 for a metal's p."}, "notes": ["Our DFT code projects the states on free atoms' orbitals, made orthogonal by Löwdin's method, and our own script averages over energy, so counts and shares are approximate.", "A shell's centre is the mean energy of the middle 80% of its filled states, over all its element's atoms, and its marks are the means around their 10% and 90% points. Its count includes its share of the bonds, so a formally empty shell has one too.", "What a shell has below the lowest energy that is counted, as in the 2s bands of N, O and F, is left out, so its count can be short.", "Energies are from the Fermi level, and states are counted down to −12 eV. A shell may have gaps between its marks, so its centre is a mean and needn't be a level. Weight in a distant band can pull a mark far out, and the centre too.", "Densities of states are of both spins, and are converged to about 5%, except beside narrow peaks and in dips. Those at the Fermi level are averaged over about 0.1 eV, so beside a steep edge they take in its tail.", "The rest of the states lies in shells that aren't named, such as most elements' outer s, or in no orbital, as between the atoms. Most metals' empty p shells aren't projected on, so their neighbours' counts and shares take in part of that weight.", "The empty d shell of Ca is projected on for the shares, and not for the counts.", "The d shell of Ca is wide enough to take in part of the neighbours' states, so its weight at the Fermi level can be too high."], "caution": "The crystal's structure or ground state is in some doubt; see the notes after the results.", "structure": {"cell": {"a": 4.786}, "sites": [["Ca", "3c", 0, 0.5, 0.5], ["Si", "1a", 0, 0, 0], ["N", "1b", 0.5, 0.5, 0.5]], "relaxed_in": "r²SCAN", "starting_structure": "a calculated one from the Alexandria database"}, "values": {"filled_shells": {"Si 3p": {"electrons_per_atom": 4.0, "centre_eV": -0.8, "lower_mark_eV": -2.1, "upper_mark_eV": -0.2}, "N 2p": {"electrons_per_atom": 4.9, "centre_eV": -1.36, "lower_mark_eV": -2.3, "upper_mark_eV": -0.7}}, "states_at_the_fermi_level_per_eV_per_atom": 0.58, "mean_states_per_eV_per_atom_in_ranges_from_the_fermi_level": {"−1.5 to 0 eV": 0.96, "−0.3 to 0 eV": 0.68, "0 to 0.3 eV": 0.48, "0 to 1.5 eV": 0.13}, "shares_at_the_fermi_level_percent": {"Si 3p": 56, "Ca 3d": 31, "N 2p": 9, "the rest": 3}, "states_at_the_fermi_level_per_eV_per_atom_of_its_element": {"Ca 3d": 0.3, "Si 3p": 1.64, "N 2p": 0.27}}, "ground_state": {"method": "r²SCAN", "program": "our DFT code", "energy_above_hull_meV_per_atom": 78, "magnetic_order": "ferromagnetic"}, "notes_on_the_results": {"notes": ["Within 1.5 eV of the Fermi level the density of states, per eV and atom and averaged over about 0.1 eV, is highest (2.06) at −0.85 eV. It stays above half of that from −1.03 to −0.63 eV. Unaveraged, it is under 0.002, as in a gap or a very light band, from about +1.13 to +1.33 eV.", "The remaining notes are on the crystal's structure and ground state.", "DFT often gives a metal weak moments that the real one lacks, so this one's may not be real."]}, "run_times": {"this_property": ["Our DFT code, r²SCAN single point with density of states, 2 runs (5 atoms, 8×8×8 k-mesh, 14×14×14 k-mesh for the density of states, spin-polarised): 21 to 22 s each on 4 vCPUs (AMD EPYC).", "Of these, the runs added for the analysis of the shells (methods run: r²SCAN) used 88 vCPU-seconds.", "Of these, the runs added for the analysis of the Fermi level (methods run: r²SCAN) used 84 vCPU-seconds.", "A calculation may also rest on runs that weren't added for it."]}}